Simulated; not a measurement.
{"material": "amorphous Sn₆₂In₂₆Zn₁₂ oxide", "nominal_atomic_percent": {"In": 9.45, "O": 63.64, "Sn": 22.55, "Zn": 4.36}, "how_its_cells_were_made": "The learned potential PET-MAD-S 1.6 cooled 6 melts of about 101 atoms (starting temperature 3600 to 3800 K) at 78 to 240 K/ps, with its pressure corrected to DFT's, to 45% of their starting temperature, and then to 300 K in a few ps. VASP, in r²SCAN+rVV10 without spin, then relaxed each glass's atoms and volume at 0 K. Springs kept the hot anions from pairing. So fast a quench leaves more disorder than a real glass has, and the composition may really crystallise or unmix.", "cell": "Number 6 of 6. One cell's values scatter about the glass's.", "atoms_in_the_cell": {"In": 10, "O": 65, "Sn": 23, "Zn": 4}, "structure": {"method": "A learned potential's quench, last relaxed in r²SCAN+rVV10 by our DFT code.", "cubic_cell_side_angstrom": 10.913, "positions_angstrom": {"In": [[8.68, 10.23, 5.06], [8.23, 10.14, 8.49], [0.25, 10.39, 7.06], [2.56, 7.28, 9.77], [8.07, 2.04, 6.48], [1.12, 9.97, 3.85], [2.37, 6.92, 3.47], [0.1, 4.5, 2.67], [6.38, 7.84, 5.86], [4.06, 2.24, 4.98]], "O": [[7.82, 1.14, 4.64], [6.05, 8.5, 3.81], [6.32, 5.84, 5.4], [3.06, 5.4, 10.4], [8.63, 0.3, 10.24], [6.52, 6.15, 0.03], [0.95, 5.66, 4.86], [9.28, 6.76, 1.19], [5.76, 3.7, 8.88], [9.98, 8.94, 7.83], [0.75, 8.48, 5.61], [4.69, 8.83, 6.69], [8.77, 1.1, 1.72], [3.06, 9.05, 4.07], [4.71, 9.37, 1.64], [2.63, 2.44, 9.27], [4.01, 6.37, 2.28], [6.28, 6.66, 7.79], [10.63, 2.72, 3.57], [4.18, 10.6, 8.81], [9.48, 5.96, 3.68], [4.5, 1.06, 2.61], [9.83, 6.26, 6.99], [7.82, 3.99, 7.2], [7.23, 3.3, 2.77], [8.31, 8.13, 9.54], [5.99, 0.97, 0.24], [7.25, 8.55, 1.27], [1.01, 1.56, 7.22], [9.01, 5.47, 9.34], [1.96, 8.61, 0.41], [7.5, 3.18, 0.05], [10.76, 0.2, 4.97], [9.22, 0.33, 7.0], [2.32, 3.47, 5.52], [5.81, 3.35, 5.54], [3.3, 6.61, 5.36], [9.78, 3.98, 1.01], [0.38, 1.52, 10.82], [10.33, 9.35, 0.44], [8.59, 8.04, 5.03], [6.34, 9.62, 9.56], [6.81, 6.16, 2.64], [4.43, 3.37, 0.47], [2.34, 10.3, 6.56], [3.89, 4.81, 7.56], [6.81, 1.05, 7.94], [1.13, 0.06, 2.05], [4.6, 3.63, 3.11], [0.43, 6.89, 10.05], [2.29, 1.24, 4.14], [4.19, 1.55, 7.01], [0.54, 8.09, 3.04], [4.6, 7.93, 10.46], [5.16, 0.28, 5.05], [7.12, 9.65, 6.64], [1.94, 3.38, 1.96], [3.04, 0.42, 0.32], [1.34, 10.44, 9.01], [9.71, 2.79, 9.06], [1.32, 5.95, 1.83], [2.19, 7.15, 7.72], [9.96, 3.11, 6.1], [0.86, 4.5, 7.94], [8.97, 9.48, 2.96]], "Sn": [[4.77, 10.04, 3.53], [9.9, 7.25, 8.78], [5.49, 7.43, 1.54], [6.15, 4.6, 3.88], [8.31, 7.53, 2.93], [10.37, 6.98, 5.18], [3.9, 3.92, 9.47], [8.56, 10.12, 1.05], [5.39, 10.76, 7.06], [1.11, 10.51, 0.06], [9.39, 2.14, 0.07], [5.94, 4.71, 7.12], [4.76, 10.3, 10.72], [2.18, 5.23, 6.54], [2.81, 8.39, 6.24], [9.74, 4.32, 7.71], [2.51, 1.53, 2.06], [0.28, 7.56, 1.07], [5.76, 2.46, 1.61], [0.69, 2.2, 5.27], [2.69, 0.8, 8.08], [8.3, 5.14, 0.27], [6.4, 7.61, 9.5]], "Zn": [[0.74, 2.66, 9.05], [3.22, 4.74, 1.4], [6.6, 2.07, 9.55], [8.81, 2.13, 3.36]]}}, "density": {"method": "The volume that VASP's r²SCAN+rVV10 gave after the learned potential's quench.", "known_error": "It was 4% from the measured density (root mean square) in 45 oxide glasses and dense films.", "g_per_cm3": 6.62}, "thermal_conductivity": {"method": "Calculated by the harmonic theory of Allen and Feldman, in r²SCAN+rVV10 without spin, by our plane-wave PAW DFT code. That relaxed the cell's atoms again at its volume, to 0.003 eV/Å, and found its force constants by perturbation theory, at 500 eV and Γ. They were interpolated to 4×4×4 wavevectors, with the long-ranged forces of the Born charges. A mode's diffusivity sums its couplings to the others by the heat flux, and we gave that sum's delta function a Gaussian's standard deviation of 1 meV, which is four spacings of the lower half of the modes. The modes have Bose–Einstein statistics, and the structure is frozen at every temperature. Anharmonicity, the long free paths of sound waves, any electrons' heat and a film's interfaces are left out.", "known_error": "It usually reads low, and it failed its check on films. For about 55 bulk oxide glasses at room temperature, it gave a median 0.8 of the measured value, and 0.65 to 1.1 for eight in ten. About a quarter of those were measured as diffusivities, which we multiplied by our own heat capacities. For 19 oxide and nitride films the median was 0.8 too, but that range was 0.5 to 1.6, and it predicted the changes between one laboratory's films no better than assuming none. In–Zn and In–Ga–Zn oxides read 0.45 to 0.75, and no oxide of Hf or Zr could be checked. Other temperatures are nearly unchecked, and the cold values can be much lower still, as Si₃N₄'s was at 100 K.", "cautions": ["Some of these results are doubtful; see the notes after them."], "at_300_k_w_per_m_k": 0.836, "along_x_y_and_z_at_300_k_w_per_m_k": [0.788, 0.852, 0.867], "by_temperature_w_per_m_k": {"100 K": 0.45, "150 K": 0.602, "200 K": 0.709, "250 K": 0.783, "300 K": 0.836, "400 K": 0.901, "500 K": 0.936, "600 K": 0.957}, "notes_on_the_results": {"cautions": ["In this cell, the Bragg reflections are near or over our limit for a glass, so there may be some crystalline order."]}}, "dielectric_response": {"method": "Perturbation theory in r²SCAN+rVV10 by our DFT code, on a shifted 2×2×2 mesh, with the ions' part from the harmonic modes at Γ. One soft mode can dominate that part in a cell.", "known_error": "These weren't themselves checked against measurements. In 356 oxide cells both constants were a median 2% above those of a method in VASP, whose static constant erred by about 25% against measured oxides. That one was 1.6 to 1.8 times too high for five of nine films with much La or Zr, and only 0.4 to 0.6 of the four highest measured constants, those of Nb₂O₅, SrTa₂O₆, LaLuO₃ and a bismuth borate.", "electronic_dielectric_constant": 4.37, "static_dielectric_constant": 14.4, "mean_born_charges_e": {"In": 3.37, "O": -2.1, "Sn": 4.07, "Zn": 2.27}}, "notes_on_the_results": {"remarks": ["1 of the 6 melts showed Bragg peaks at first, and ended amorphous only when cooled again, faster."]}, "run_times": ["r²SCAN+rVV10 relaxation, perturbation theory with a field and Allen–Feldman sums in our DFT code (102 atoms): 629 s on 16 vCPUs (AMD EPYC)."]}